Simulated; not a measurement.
{"formula": "NaLi3(NH2)4", "space_group": "I-4", "property": "spin–orbit splittings at the band edges", "method": {"name": "r²SCAN with spin–orbit coupling", "program": "dft", "known_error": "In our tests on 11 semiconductors with no atom heavier than tellurium, r²SCAN's split-off energies were typically 5% under the measured ones (in Carrier and Wei, arXiv:cond-mat/0403409), while its gaps are usually too narrow, and its spin splittings have had only one test against measurement (Sakano et al., arXiv:1205.3005)."}, "notes": ["The bands, and so the gap, were made self-consistent with spin–orbit coupling, with no atom moved.", "Coordinates of k are in the reciprocal axes of the conventional cell.", "The remaining notes are on the crystal's structure and ground state.", "The gap in r²SCAN is typically 20 to 30% too narrow, by our tests."], "structure": {"cell": {"a": 4.993, "c": 11.474}, "sites": [["Na", "2a", 0, 0, 0], ["Li", "2c", 0, 0.5, 0.25], ["Li", "4e", 0, 0, 0.2386], ["N", "8g", 0.2322, 0.2584, 0.3519], ["H", "8g", 0.0771, 0.6767, 0.6383], ["H", "8g", 0.0958, 0.2566, 0.4184]], "relaxed_in": "r²SCAN", "starting_structure": "a calculated one from the Materials Project"}, "values": {"r²SCAN_gap_without_the_coupling_eV": 3.21, "r²SCAN_gap_with_the_coupling_eV": 3.21, "valence_top_at": "zone-boundary point k = (0.5, 0.5, 0)", "conduction_bottom_at": "Γ", "valence_spin_splitting_meV": 0, "valence_spin_splitting_coefficient_α_eV_Å": "under 0.05", "conduction_spin_splitting_meV": 0, "conduction_spin_splitting_coefficient_α_eV_Å": "under 0.05"}, "ground_state": {"method": "r²SCAN", "program": "dft", "energy_above_hull_meV_per_atom": 0, "magnetic_order": "none"}, "notes_on_the_results": {"notes": ["Without the coupling, neither edge is a threefold level that lies clear of the other bands, so no split-off energy is given.", "Spins at the valence edge: the band's two branches lie within 1 meV of each other. Near the zone-boundary point k = (0.5, 0.5, 0) they have no splitting that is linear in k, or one with a coefficient under 0.05 eV Å.", "Spins at the conduction edge: the band's two branches lie within 1 meV of each other. Near Γ they have no splitting that is linear in k, or one with a coefficient under 0.05 eV Å."]}, "run_times": {"this_property": ["r²SCAN+SOC single point with band energies (16 atoms, 75 k-points, with a search for the band edges over many further k-points): 13 s on 16 vCPUs (AMD EPYC)."]}}